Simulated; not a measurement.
{"formula": "La2PdSi3", "space_group": "Fmmm", "property": "relaxed structure and formation energy", "method": {"name": "r²SCAN", "program": "dft", "known_error": "On alloys and other crystals with few anions or none in our tests, it missed measured formation enthalpies by 0.05 eV per atom and volumes by 1.5% on average. Its competing phases and elements may have used one too. Put on one zero, their energies agreed within 0.13 meV per atom in nine of ten, but about one magnetic run in fifty ended in another state."}, "notes": ["A learned potential took the relaxation's first steps, and DFT finished it. No distortion of lower symmetry was looked for, except any that an order of spins or orbitals brings, so the crystal may be unstable against one.", "The hull is built from a list of measured and predicted phases of these elements, in the same method. Most of those were relaxed by a learned potential and then loosely by DFT, which in a few left the potential's cell as it was.", "In our tests the cohesive energies of 22 transition metals missed by 0.4 eV per atom on average, and a compound carries its elements' errors in proportion.", "The states at the Fermi level are averaged over about 0.1 eV.", "A label such as La1 counts that element's sites, in the structure's order."], "structure": {"cell": {"a": 8.332, "b": 8.832, "c": 14.389}, "sites": [["La", "8f", 0.25, 0.25, 0.25], ["La", "8h", 0, 0.2463, 0], ["Pd", "8i", 0, 0, 0.333], ["Si", "8i", 0, 0, 0.165], ["Si", "16n", 0.2486, 0, 0.0828]], "relaxed_in": "r²SCAN", "before_relaxation": {"source": "a calculated one from the Alexandria database", "space_group": "Fmmm", "cell": {"a": 8.354, "b": 8.761, "c": 14.432}, "sites": [["La", "8f", 0.25, 0.25, 0.25], ["La", "8h", 0, 0.2466, 0], ["Pd", "8i", 0, 0, 0.333], ["Si", "8i", 0, 0, 0.1647], ["Si", "16n", 0.2479, 0, 0.0826]]}}, "values": {"formation_energy_eV_per_atom": -0.981, "energy_above_hull_meV_per_atom": 0, "cohesive_energy_eV_per_atom": 5.31, "band_gap_eV": 0.0, "states_at_fermi_level_per_eV_per_atom": 0.63, "unenhanced_sommerfeld_coefficient_mJ_per_K2_per_mol_of_atoms": 1.5, "density_g_per_cm3": 5.88, "volume_Å3_per_atom": 22.06, "magnetic_order": "none", "dimensions_of_bonding": 3, "is_polar": false, "nearest_neighbours_Å": {"Si–Si": 2.38, "Pd–Si": 2.42, "La–Si": 3.22, "La–Pd": 3.26}, "neighbours": {"La1": "4 Pd at 3.26 Å and 8 Si at 3.27 Å", "La2": "10 Si (2 at 3.22, 4 at 3.23 and 4 at 3.29 Å) and 2 Pd at 3.29 Å", "Pd": "3 Si at 2.42 Å and 6 La (4 at 3.26 and 2 at 3.29 Å)", "Si1": "2 Si at 2.39 Å, 1 Pd at 2.42 Å and 6 La (2 at 3.22 and 4 at 3.27 Å)", "Si2": "2 Si at 2.38 and 2.39 Å, 1 Pd at 2.42 Å and 6 La (2 at 3.23, 2 at 3.27 and 2 at 3.29 Å)"}, "lowest_mixture_of_other_formulas": [{"formula": "La3Pd2Si4", "space_group": "C2/m", "share_of_atoms": 0.682, "formation_energy_eV_per_atom": -0.966, "structure_is_from": "Alexandria"}, {"formula": "La6Si11", "space_group": "P2_1/c", "share_of_atoms": 0.258, "formation_energy_eV_per_atom": -0.733, "structure_is_by_analogy": true}, {"formula": "LaPdSi2", "space_group": "Cmcm", "share_of_atoms": 0.061, "formation_energy_eV_per_atom": -0.897, "structure_is_by_analogy": true}], "energy_above_that_mixture_meV_per_atom": -78}, "notes_on_the_results": {"notes": ["The formation energy is relative to double hcp La, fcc Pd (ferromagnetic in r²SCAN, unlike the real metal; the moments lower it by about 10 meV per atom) and diamond Si.", "Another structure of this formula, one built by analogy with a form of Tb₂PdSi₃, in space group P6/mmm, lies 4 meV per atom below the crystal, which counts as a tie, and has nearly the same volume.", "No lower state came from starting with parallel or opposed spins."]}, "run_times": {"relaxation_and_ground_state": ["The learned potential PET-MAD, first guess at the structure, which DFT may not use (12 atoms): 12 s on 4 vCPUs (AMD EPYC).", "r²SCAN single point, 7 runs (12 atoms): from 11 s (144 k-points, light settings) to 36 s (147 k-points, spin-polarised, light settings) on 4 vCPUs (AMD EPYC), summing to 2.8 min.", "r²SCAN single point, 5 runs: from 12 s to 38 s (both of those: 24 atoms, 72 k-points, spin-polarised, light settings) on 16 vCPUs (AMD EPYC), summing to 96 s.", "r²SCAN relaxation (12 atoms, 147 k-points, 5 steps): 16 s on 16 vCPUs (AMD EPYC).", "r²SCAN single point with band energies (12 atoms, 192 k-points, bands at 160 k-points): 17 s on 16 vCPUs (AMD EPYC).", "Together these used 46 vCPU-minutes."]}}